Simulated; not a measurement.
{"formula": "SrTiO3", "space_group": "R-3c", "property": "band gap under pressure", "method": {"name": "r²SCAN, from cells of slightly less and more volume with the shape and atoms relaxed, at 0 K", "program": "dft", "known_error": "In our tests of r²SCAN on nine mostly stiff crystals without moments, the gap's dE/d ln V was on average 1.0 eV from the measured one and its dE/dP 7 meV per GPa, though a soft crystal's error per GPa can be many times that."}, "notes": ["The remaining notes are on the crystal's structure and ground state.", "The gap in r²SCAN is typically 20 to 30% too narrow, by our tests."], "caution": "Some of these results are doubtful; see the notes after them.", "structure": {"cell": {"a": 5.526, "c": 13.518}, "sites": [["Sr", "6a", 0, 0, 0.25], ["Ti", "6b", 0, 0, 0], ["O", "18e", 0.4815, 0, 0.25]], "relaxed_in": "r²SCAN", "starting_structure": "a calculated one from the Open Quantum Materials Database"}, "values": {"gap_slope_with_pressure_meV_per_GPa": 19.1, "gap_slope_with_log_volume_eV": -3.56, "least_direct_gap_slope_with_log_volume_eV": -3.56, "hydrostatic_bulk_modulus_GPa": 187}, "measured": ["The measured bulk modulus is 177 GPa, by resonant ultrasound spectroscopy, on a single crystal, for the crystal whose published structure has space group Pm-3m (Theuss et al., arXiv:2303.03473, 2023).", "Crystals usually soften as they warm, so a modulus that is measured at room temperature tends to lie below the true one at 0 K.", "Measured on SrTiO3 (Pm-3m): bulk modulus 176 GPa (298 K, isothermal).", "Measured on SrTiO3 (cubic perovskite, Pm-3m): bulk modulus 177 GPa (resonant ultrasound spectroscopy).", "Measured on SrTiO3 (Pm-3m): bulk modulus 172 GPa."], "ground_state": {"method": "r²SCAN", "program": "dft", "energy_above_hull_meV_per_atom": 0, "band_gap_eV": 2.32, "magnetic_order": "none"}, "notes_on_the_results": {"notes": ["With 2% less and more volume (steps of 0.02 in ln V), and the shape and atoms relaxed, the pressure changes by +3.90 and −3.57 GPa, which is a bulk modulus of 187 GPa. Each 1% of volume changes a by 0.32% and c by 0.36%.", "The r²SCAN gap changes by +70 meV when squeezed and by −73 meV when stretched, so dE/d ln V is −3.56 eV and dE/dP is 19.1 meV per GPa.", "The gap stays direct, so the least direct gap has nearly the same slope.", "Its elastic constants didn't settle whether the structure is mechanically stable, and these results are for it with its symmetry kept."]}, "run_times": {"this_property": ["r²SCAN relaxation in a fixed cell, 5 runs (10 atoms, 7×7×7 k-mesh): from 4 s (1 step) to 7 s (4 steps) on 16 vCPUs (AMD EPYC), summing to 28 s.", "r²SCAN single point with band energies, 3 runs (10 atoms, bands at 39 k-points): from 5 s (4×4×4 k-mesh) to 7 s (108 k-points) on 4 vCPUs (AMD EPYC), summing to 17 s.", "Together these used 8.6 vCPU-minutes."]}}